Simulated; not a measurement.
{"formula": "KSiF5", "space_group": "Imm2", "property": "band gap", "method": {"name": "HSE06, without phonons or spin–orbit coupling, but for the values that name the coupling", "program": "dft"}, "structure": {"cell": {"a": 6.242, "b": 8.202, "c": 4.576}, "sites": [["K", "2a", 0, 0, 0], ["Si", "2b", 0, 0.5, 0.0197], ["F", "2b", 0, 0.5, 0.3718], ["F", "4c", 0.2326, 0, 0.5008], ["F", "4d", 0, 0.3179, 0.8811]], "relaxed_in": "r²SCAN", "starting_structure": "a calculated one from the Alexandria database"}, "values": {"band_gap_eV": 9.05, "gap_type": "direct", "valence_top_at": "Γ", "conduction_bottom_at": "Γ", "least_direct_gap_eV": 9.05, "band_gap_with_spin_orbit_eV": 9.05}, "ground_state": {"method": "r²SCAN", "program": "dft", "energy_above_hull_meV_per_atom": 35, "band_gap_eV": 7.66, "magnetic_order": "none"}, "notes_on_the_results": {"notes": ["Spin–orbit coupling doesn't change the gap in r²SCAN on this structure, and so is taken not to change HSE06's."], "on_the_method": {"known_error": "In our tests on 19 halides to which it gave over 6 eV, HSE06 was 2 eV narrower than the measured gap on average."}}, "run_times": {"this_property": ["HSE06 single point with band energies (7 atoms, 45 k-points, bands at 5 k-points): 5 s on 16 vCPUs (AMD EPYC 9R45).", "r²SCAN+SOC single point with band energies (7 atoms, 75 k-points, with a search for the band edges over many further k-points): 8 s on 16 vCPUs (AMD EPYC).", "Together these used 3.5 vCPU-minutes.", "Of these, the runs added for a study of the band edges with spin–orbit coupling (methods run: r²SCAN+SOC) used 2.1 vCPU-minutes.", "A calculation may also rest on runs that weren't added for it."]}}